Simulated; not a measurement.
{"step": "Ti(C2H4)F3* → TiF3* + C2H4*", "face": "γ-TiAl(110)", "about": "Part of a network of reactions for the thermal atomic layer deposition of TiAl on itself. The slab was cut from the crystal at rev-vdW-DF2's lattice (a = 2.808, c = 4.064 Å), and is 8.4 Å thick, with its lowest 57% of atoms held and Al outermost. Its indices are those of the usual four-atom cell, whose a is √2 times that one. In rev-vdW-DF2 it had the lowest surface energy, by only 1 to 3%, of 8 endings of 5 low-index faces that aren't polar, each in its smallest cell, at chemical potentials midway between those of the film's equilibria with its two neighbouring solids. In rev-vdW-DF2's tests of this slab with Cl, CO and an adatom, a finer k-mesh than the energies' moved an energy of adsorption by up to 0.02 eV (1.3%), a wider cell (where the site was the same) by 0.02 eV (1.4%), and more held layers by 0.09 eV (6.0%), where the percentages are of those energies' mean size. The film is taken to be this form of the crystal, though it may grow in another, or be amorphous. The clean slab has no moment in rev-vdW-DF2, but r²SCAN+rVV10 has a magnetic state that is 5 meV an atom lower, which isn't used.", "method": "Plane-wave PAW DFT in our DFT code. rev-vdW-DF2 made the structures and vibrations, from starts that learned potentials proposed, and r²SCAN+rVV10, optB88-vdW and RPBE are single points on those structures. optB88-vdW is close kin to rev-vdW-DF2, so their agreement shows little, and RPBE has no dispersion, so it binds large fragments too weakly. A star marks what is adsorbed. Each fragment is alone in its cell on a clean face, where a film that grows is crowded and rough. Energies are electronic, with no zero-point energy unless they say so. The slab is Al48Ti36, with its lowest 48 atoms held, in a cell of 1.37 nm² by 25 Å, with a dipole correction. Its k-mesh is 2×2 shifted for structures and 3×3 for energies, which are extrapolated from a Gaussian smearing of 0.2 eV. Each energy had a search for lower electronic states. rev-vdW-DF2's also tested for a magnet, and the other methods have spin only where it found one. Wavenumbers are with the slab held still, so by the reduced mass the stretch of a bond to one of its atoms is too low, by up to about half where that atom is much the lighter. Reactants and products are each at their lowest found, and apart, from runs that aren't among those timed here. Atoms count as bonded within 1.22 times the sum of their covalent radii plus 0.1 Å, and hollows of different stacking aren't told apart.", "search": "The learned potential PET-MAD began 32 scans, and refined the lowest, which it also tried at 24 other places. Another learned potential climbed from 32 copies of the lowest tops. DFT tried 2 of the lowest paths, and a lower one may exist. Moves between sites and conformers are taken to be faster than the step. One calculator jumped between all these structures, which is the likely cause of any warning on its trajectory's energy.", "known_errors": ["Against 15 barriers of small molecules on Ru, Rh, Ir and NiAl, derived from measurements (three are those of functionals that match molecular beams, one of them RPBE), the mean absolute error was 0.41 eV (46% of the mean size) in rev-vdW-DF2, 0.50 (55%) in r²SCAN+rVV10, 0.35 (39%) in optB88-vdW and 0.16 (18%) in RPBE. On average rev-vdW-DF2 put the 7 from the gas 0.56 eV (77%) too low, the 5 splittings on the surface 0.29 eV (31%) too low and the 3 recombinations 0.28 eV (22%) too high. In rev-vdW-DF2, 29 differences between them of over 0.2 eV (0.87 on average) were 58% off, and 86% had the right sign. So rev-vdW-DF2 missed our pass mark (0.2 eV and 25%, with differences under 50% off and 85% right in sign). RPBE met it. Trends between faces are barely tested. No measured case had a halogen, a precursor or a large ligand, or was on Mo or a silicide.", "In all 26 whole reactions that were checked against tabulated enthalpies (of metal halides, carbonyls and RuO₄), all four methods put the way from the gaseous precursor to the film too far uphill, by a mean 1.6 to 1.9 eV a molecule (47% to 57% of the mean size). Their spread doesn't show this error, and how it's shared among the steps is unknown.", "A random 162 steps were searched again on PET-MAD alone, about three times as hard and from another seed. In rev-vdW-DF2 its top was over 0.1 eV lower (about 14% of a typical barrier) in 24, and that much higher in 11. Only 10 of the lower ones were converged saddles that lead to the products, and those were at most 0.5 eV lower.", "As a test of the program alone, VASP made r²SCAN+rVV10 single points on the same structures for 1099 steps of smaller fragments without spin. Its barriers differed from our DFT code's by a mean 0.004 eV (0.6% of their mean size), and by at most 0.03."], "outcome": "The top is a saddle that was converged on DFT's forces, with a negative curvature along its mode. DFT relaxations from its two sides gave the structures before and after it. Those could stop at 0.05 eV/Å, so either may be a shelf and no true minimum.", "top_above_the_reactants_eV": {"rev-vdW-DF2": 0.81, "r²SCAN+rVV10": 0.94, "optB88-vdW": 0.81, "RPBE": 0.79, "range": "0.15 eV, 18% of their mean size (0.13 eV without RPBE)"}, "reaction_energy_eV": {"rev-vdW-DF2": 0.7, "r²SCAN+rVV10": 0.74, "optB88-vdW": 0.79, "RPBE": 0.85, "range": "0.15 eV, 19% of their mean size (0.09 eV without RPBE)", "signs": "agree"}, "rates": {"about": "By transition-state theory, at kT/h over the highest in free energy of the top and the two sides, with no tunnelling, diffusion or count of equivalent paths. Where two fragments meet, a constant is per site, and is to be multiplied by both coverages. The adsorbate's atoms vibrate harmonically on a rigid slab, with imaginary modes and those under 50 cm⁻¹ raised to that, which understates the entropy of what is loosely bound.", "°C": [200, 300, 400], "forward": {"rev-vdW-DF2_zero_point_change_to_the_top_eV": -0.03, "rev-vdW-DF2_prefactor_over_the_top_at_300_°C_per_s": "8.9e+12", "log10_rate_constant_per_s": {"rev-vdW-DF2": [4.6, 6.1, 7.1], "r²SCAN+rVV10": [3.2, 4.9, 6.1], "optB88-vdW": [4.6, 6.1, 7.1], "RPBE": [4.4, 6.0, 7.1], "range": [1.4, 1.2, 1.0], "range_without_RPBE": [1.4, 1.2, 1.0]}}, "backward": {"rev-vdW-DF2_zero_point_change_to_the_top_eV": 0.01, "rev-vdW-DF2_prefactor_over_the_top_at_300_°C_per_s": "8.6e+12", "log10_rate_constant_per_s": {"rev-vdW-DF2": [11.6, 11.8, 12.0], "r²SCAN+rVV10": [10.7, 11.1, 11.4], "optB88-vdW": [12.6, 12.7, 12.8], "RPBE": [13.0, 13.1, 13.1], "range": [2.3, 2.0, 1.7], "range_without_RPBE": [1.9, 1.6, 1.4]}}}, "in_rev-vdW-DF2": {"apart": {"Ti(C2H4)F3*": "Ti to 4 Al and 1 Ti; C to 1 Al (×2); F to 1 Al (×3)", "TiF3*": "Ti to 4 Al and 1 Ti; F to 1 Al (×3)", "C2H4*": "C to 1 Al and 1 Ti; C to 1 Al and 2 Ti; H to 1 Ti"}, "along_the_path": {"before": {"eV_against_the_top_on_the_structures_mesh": -0.83, "parting_Ti1–C2_Å": 2.34, "bonded": "Ti to 4 Al and 1 Ti; C to 1 Al (×2); F to 1 Al (×3)"}, "top": {"eV_against_the_top_on_the_structures_mesh": 0.0, "parting_Ti1–C2_Å": 3.82, "bonded": "Ti to 4 Al and 1 Ti; C to 1 Al (×2); F to 1 Al (×3)"}, "after": {"eV_against_the_top_on_the_structures_mesh": -0.02, "parting_Ti1–C2_Å": 4.02, "bonded": "Ti to 4 Al and 1 Ti; C to 1 Al (×2); F to 1 Al (×3)"}}, "at_the_top": {"bonds_to_the_slab_Å": {"Ti1–Ti(s)": [2.59], "Ti1–Al(s)": [2.75, 2.82, 2.84, 2.94], "C2–Al(s)": [2.05], "C5–Al(s)": [2.0], "F8–Al(s)": [1.87], "F9–Al(s)": [1.9], "F10–Al(s)": [1.92]}, "own_bonds_Å": {"C2–C5": 1.53, "Ti1–F8": 1.98, "Ti1–F9": 1.98, "Ti1–F10": 1.97}, "bader_charge_e": -2.77, "bader_charges_e": {"Ti1": 1.14, "C2": -0.66, "C5": -0.63, "F8": -0.85, "F9": -0.85, "F10": -0.85}, "work_function_eV": {"clean": 4.29, "with_it": 4.39}, "d_band_centre_of_the_bonded_atoms_when_clean_eV": 1.13, "largest_move_of_a_slab_atom_Å": 0.4, "wavenumbers_cm-1": "46i 114 119 136 143 154 190 198 207 266 274 314 395 430 433 463 488 518 608 912 953 957 1084 1162 1360 1379 2765 2878 2907 2957", "structure_Å": "Ti1 0.00 0.00 1.36; C2 2.96 2.39 1.58; H3 3.13 1.61 2.34; H4 4.00 2.71 1.30; C5 2.15 3.62 2.00; H6 1.17 3.35 2.43; H7 2.69 4.24 2.75; F8 -1.46 -1.24 1.87; F9 -1.26 1.43 1.87; F10 1.62 -0.97 1.90; Ti(s) 0.03 0.11 -1.23; Al(s) 2.19 -1.28 0.09; Al(s) -2.04 -1.35 0.10; Al(s) 2.13 1.46 -0.05; Al(s) -1.96 1.59 0.11; Al(s) 1.88 4.53 0.25"}}, "notes": ["In RPBE the top lies below the reactants or the products, so the barrier is only the rise to the higher of those."], "doubts": ["Some of these results are doubtful; see the notes after them."], "notes_on_the_results": {"doubts": ["TiF3* has a moment, but r²SCAN+rVV10 would make the whole slab a magnet. So that method ran without spin, and its energy includes rev-vdW-DF2's change with spin, of -0.01 eV.", "TiF3* has a moment in RPBE that differs from rev-vdW-DF2's by over 2 μB, so that energy may include the slab's own magnetism."]}, "run_times": ["a search for a fragment's poses with the learned potential PET-MAD (94 atoms): 1,428 s on 16 vCPUs (Intel Xeon).", "a search for a step's saddles with the learned potential PET-MAD (94 atoms): 3,942 s on 16 vCPUs (Intel Xeon).", "rev-vdW-DF2 search for a saddle and its ends in our DFT code, with the learned potential PET-MAD choosing the steps (94 atoms): 1,470 s on 16 vCPUs (Intel Xeon).", "rev-vdW-DF2 relaxation of a slab in our DFT code (84 atoms): 24 s on 16 vCPUs (AMD EPYC).", "rev-vdW-DF2 single point on a slab in our DFT code, with a search for lower electronic states, 3 runs (84 to 94 atoms): 22 to 928 s each on 16 vCPUs (AMD EPYC, Intel Xeon).", "r²SCAN+rVV10 single point on a slab in our DFT code, with a search for lower electronic states, 2 runs (84 to 94 atoms): 85 to 513 s each on 16 vCPUs (AMD EPYC, Intel Xeon).", "optB88-vdW single point on a slab in our DFT code, with a search for lower electronic states, 2 runs (84 to 94 atoms): 35 to 74 s each on 16 vCPUs (AMD EPYC, Intel Xeon).", "RPBE single point on a slab in our DFT code, with a search for lower electronic states, 2 runs (84 to 94 atoms): 26 to 71 s each on 16 vCPUs (AMD EPYC, Intel Xeon).", "searches for saddles and their ends with a learned potential, and not DFT (94 atoms): 41 s on one shared H100.", "rev-vdW-DF2 force constants of an adsorbate by finite differences in our DFT code, 2 runs (94 atoms): 391 to 458 s each on 16 vCPUs (AMD EPYC)."]}